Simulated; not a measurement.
{"formula": "Ba7Ga4Sb9", "space_group": "Pmmn", "property": "surface energy and work function", "of": {"face": "(1 0 0)", "terminations": ["Ba3Ga2Sb5, with Ga at 1.96 Å beneath it as cut", "Ga, with 2 Sb at 0.32 Å beneath it as cut"]}, "method": {"name": "r²SCAN+rVV10 on a slab", "program": "dft", "known_error": "In our r²SCAN tests, work functions were 0.2 eV too low on average and up to 0.7 (37 faces of 16 crystals), and five elements' mean surface energies within 21% of measurement; compounds' are untested."}, "notes": ["The surface stress is rough: in our test on one face of a metal, it went from 0.8 to 1.9 N/m with the mesh and the thickness.", "The slab's two sides differ, so its energy and stress are their means, and any pair of numbers is in the order of the terminations.", "The slab is bare and stoichiometric. A learned potential (PET-OMat) chose its cut and starting positions, from which r²SCAN+rVV10 relaxed it, with its middle held. A reconstruction may have been missed, and no other thickness was tried.", "The values leave out spin–orbit coupling."], "values": {"mean_surface_energy_J_per_m2": 0.73, "work_function_eV": [3.85, 3.79], "mean_tensile_surface_stress_averaged_over_directions_N_per_m": 0.8, "outer_atoms_move_out_from_slab_middle_A": [{"Ba": 0.17, "Ga": -0.22, "Sb": {"least": -0.04, "greatest": 0.41}}, {"Ga": -0.12}]}, "structure": {"origin_choice": 2, "cell": {"a": 10.848, "b": 18.107, "c": 7.133}, "sites": [["Ba", "2a", 0.25, 0.25, 0.0784], ["Ba", "4e", 0.25, 0.5355, 0.0398], ["Ba", "8g", 0.0214, 0.626, 0.5427], ["Ga", "4e", 0.25, 0.1231, 0.7417], ["Ga", "4f", 0.5697, 0.25, 0.9425], ["Sb", "2a", 0.25, 0.25, 0.5452], ["Sb", "2b", 0.25, 0.75, 0.3271], ["Sb", "2b", 0.25, 0.75, 0.79], ["Sb", "4e", 0.25, 0.008, 0.52], ["Sb", "8g", 0.0402, 0.118, 0.9542]], "relaxed_in": "r²SCAN+rVV10", "starting_structure": "a calculated one from the Materials Project", "slab": {"atoms": 40, "thickness_A": 10.8, "surface_cell": {"a": 7.13, "b": 18.11, "gamma": 90.0}}}, "ground_state": {"method": "r²SCAN+rVV10", "program": "dft", "energy_above_hull_meV_per_atom": 0, "magnetic_order": "none"}, "notes_on_the_results": {"notes": ["The cut breaks 12.4 Ba–Sb (3.42 to 3.78 Å), 3.1 Ga–Sb (2.73 to 2.74 Å) and 2.3 Ba–Ga (3.58 to 3.60 Å) bonds per nm², for the two new faces together.", "Another cut of this face gives 0.77 J/m², as the mean of its two sides."]}, "run_times": {"this_property": ["The learned potential PET-OMat, first guess at the structure, which DFT may not use (40 atoms): 8 s on 4 vCPUs (AMD EPYC).", "The learned potential PET-OMat, screening and relaxations of candidate slabs, 4 runs: from 92 s (at most 112 atoms, 1 face) to 6.0 min (at most 112 atoms, 11 faces) on 16 vCPUs, summing to 15 min.", "r²SCAN+rVV10 relaxation in a fixed cell, 4 runs (cell with vacuum): from 91 s (40 atoms, 24 k-points, 5 steps) to 3.1 min (80 atoms, 8 k-points, 8 steps) on 16 vCPUs (AMD EPYC), summing to 8.4 min.", "r²SCAN+rVV10 single point, 7 runs: from 28 s (40 atoms, 40 k-points, cell with vacuum) to 94 s (80 atoms, 15 k-points, cell with vacuum) on 16 vCPUs (AMD EPYC), summing to 8.0 min.", "r²SCAN+rVV10 single point with band energies (80 atoms, 15 k-points, bands at 9 k-points, cell with vacuum): 3.1 min on 16 vCPUs (AMD EPYC).", "Together these used 9.1 vCPU-hours.", "These runs were for 4 cuts of its faces together."]}}